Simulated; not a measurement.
{"formula": "Ti2GeSi3", "space_group": "Pmmn", "property": "vacancy", "of": {"defect": "Ge vacancy", "ends_as": "Si on Ge's site beside a vacancy of Si", "charge": 0}, "method": {"name": "r²SCAN supercell, relaxed in a fixed cell", "program": "dft", "known_error": "In 25 pure metals the vacancy's energy was 0.3 eV from the measured one on average and up to 1.1 eV off; no alloy or metallic compound was checked, and of magnetic compounds only two oxides, whose O vacancies were 0.3 and 0.9 eV too high."}, "notes": ["It is in a supercell of 96 atoms that repeats every 10.1 Å."], "caution": "Some of these results are doubtful; see the notes after them.", "values": {"formation_energy_with_its_atom_put_in_its_element_eV": 0.33, "the_same_with_no_atom_moved_eV": 1.44, "element_as": "Ge (space group Fd-3m)", "change_of_net_moment_muB": 0.0}, "structure": {"origin_choice": 2, "cell": {"a": 3.553, "b": 3.582, "c": 13.816}, "sites": [["Ti", "2a", 0.25, 0.25, 0.1443], ["Ti", "2b", 0.25, 0.75, 0.3567], ["Ge", "2a", 0.25, 0.25, 0.8074], ["Si", "2a", 0.25, 0.25, 0.4999], ["Si", "2b", 0.25, 0.75, 0], ["Si", "2b", 0.25, 0.75, 0.6856]], "relaxed_in": "r²SCAN", "starting_structure": "an ordered model of a disordered alloy, made by putting other elements into a structure from the Materials Project or the Crystallography Open Database and relaxing it with the learned potential PET-OMat"}, "ground_state": {"method": "r²SCAN", "program": "dft", "energy_above_hull_meV_per_atom": 38, "magnetic_order": "none"}, "notes_on_the_results": {"notes": ["Relaxing moves the nearest atoms: 2 Si by 0.08 to 2.13 Å inwards; 6 Ti by 0.02 Å inwards on average. One Si atom moves into the empty site and leaves its own, so the defect is an antisite beside a vacancy of Si. The distances that shorten by 0.4 Å or more, to under 3.6 Å, are 2 Si–Ti from 4.64 to 2.76 Å, 1 Si–Si from 3.58 to 2.34 Å, 1 Si–Si from 4.34 to 3.32 Å, 2 Si–Si from 5.02 to 3.41 Å, 2 Ge–Si from 4.32 to 3.59 Å and 1 Si–Si from 5.63 to 3.51 Å.", "A learned potential (PET-OMat) gave DFT its first guess. It also pushed the atoms around this vacancy to look for other minima, and the lowest that it reached in that way led DFT to the form that counts. Such a search can miss a still lower one. Also relaxed: the same site from its first guess, 0.36 eV higher (its largest move is Si's 0.48 Å and its shortest new contact is Si–Si at 3.05 Å). That comparison is only on the relaxation's coarser k-points.", "The crystal lies above a mixture that has elemental Ge, so Ge's chemical potential in it may be above the element's, which would raise the energy by as much."]}, "run_times": {"this_property": ["The learned potential PET-OMat, relaxations of a supercell with a vacancy (95 atoms, 1 defect position): 42 s on 16 vCPUs (AMD EPYC).", "r²SCAN relaxation in a fixed cell, 4 runs (16 k-points): from 63 s (95 atoms, 4 steps) to 82 s (95 atoms, 6 steps) on 16 vCPUs (AMD EPYC), summing to 4.8 min.", "r²SCAN single point, 9 runs: from 12 s (12 atoms, 864 k-points) to 3.8 min (95 atoms, 108 k-points) on 16 vCPUs (AMD EPYC), summing to 15 min.", "r²SCAN single point (12 atoms, 128 k-points): 12 s on 4 vCPUs (AMD EPYC).", "Together these used 5.5 vCPU-hours.", "Its runs, timed or not, include those on the perfect crystal, but not any shared ones behind its element's energy."]}}